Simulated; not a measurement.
{"formula": "SrSc2Te4", "space_group": "Pnma", "property": "band gap under pressure", "method": {"name": "r²SCAN+rVV10, from cells of slightly less and more volume with the shape and atoms relaxed, at 0 K", "program": "dft", "known_error": "In our tests of r²SCAN on nine mostly stiff crystals without moments, the gap's dE/d ln V was on average 1.0 eV from the measured one and its dE/dP 7 meV per GPa, though a soft crystal's error per GPa can be many times that."}, "notes": ["The slopes leave out spin–orbit coupling, which can change them.", "The remaining notes are on the crystal's structure and ground state.", "Without spin–orbit coupling, a narrow gap in r²SCAN+rVV10 of a compound of Sb, Te, Hg or Tl can be too wide as well as too narrow.", "With spin–orbit coupling a gap in r²SCAN+rVV10 is usually too narrow, so it needn't be nearer the real one than the gap without."], "caution": "The crystal's structure or ground state is in some doubt; see the notes after the results.", "structure": {"cell": {"a": 13.203, "b": 4.229, "c": 15.368}, "sites": [["Sr", "4c", 0.238, 0.25, 0.1729], ["Sc", "4c", 0.0536, 0.25, 0.3883], ["Sc", "4c", 0.0845, 0.25, 0.9059], ["Te", "4c", 0.0933, 0.25, 0.5735], ["Te", "4c", 0.2981, 0.25, 0.8424], ["Te", "4c", 0.3757, 0.25, 0.5324], ["Te", "4c", 0.4682, 0.25, 0.2857]], "relaxed_in": "r²SCAN+rVV10", "starting_structure": "a calculated one from the Materials Project"}, "values": {"gap_slope_with_pressure_meV_per_GPa": -60.9, "gap_slope_with_log_volume_eV": 3.01, "least_direct_gap_slope_with_log_volume_eV": 3.01, "hydrostatic_bulk_modulus_GPa": 49.4}, "ground_state": {"method": "r²SCAN+rVV10", "program": "dft", "energy_above_hull_meV_per_atom": 0, "band_gap_eV": 0.69, "band_gap_with_spin_orbit_eV": 0.49, "magnetic_order": "none"}, "notes_on_the_results": {"notes": ["With 2% less and more volume (steps of 0.02 in ln V), and the shape and atoms relaxed, the pressure changes by +1.03 and −0.95 GPa, which is a bulk modulus of 49.4 GPa. Each 1% of volume changes a by 0.36%, b by 0.34% and c by 0.30%.", "The r²SCAN+rVV10 gap changes by −62 meV when squeezed and by +59 meV when stretched, so dE/d ln V is 3.01 eV and dE/dP is −60.9 meV per GPa.", "The gap stays direct, so the least direct gap has nearly the same slope.", "The remaining notes are on the crystal's structure and ground state.", "The ground state's band edges weren't searched for again with spin–orbit coupling, so its gap with that may be too wide."]}, "run_times": {"this_property": ["r²SCAN+rVV10 relaxation in a fixed cell, 6 runs (28 atoms, 60 k-points): from 35 s (2 steps) to 61 s (3 steps) on 16 vCPUs (AMD EPYC), summing to 5.1 min.", "r²SCAN+rVV10 single point with band energies, 3 runs (28 atoms, 28 k-points, bands at 21 k-points): 20 to 27 s each on 16 vCPUs (AMD EPYC), summing to 71 s.", "Together these used 1.7 vCPU-hours."]}}